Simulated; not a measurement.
{"formula": "BaLuCuFeO5", "space_group": "P4mm", "property": "phonon spectrum", "method": {"name": "harmonic phonons by finite displacements in r²SCAN+U", "program": "Our DFT code for the forces and phonopy 4.13 for the interpolation, with our own scripts for the force constants and sums", "known_error": "In our tests of r²SCAN, 11 of 136 crystals with a measured structure had an imaginary mode, and in 7 crystals whose lowest mode was at 20i to 73i cm⁻¹, VASP's lay within 9 cm⁻¹ of it."}, "notes": ["The force constants are from frozen waves at 7 distinct wavevectors, on a superlattice that is at least 10 Å across.", "The LO–TO splitting is from Born charges and ε∞ found by perturbation theory in our DFT code with PBEsol+U, on the crystal as relaxed in PBEsol+U, with a U of 7 eV on Cu and 3.5 eV on Fe, so the longitudinal modes and the highest frequency are less sure than the rest.", "The optical frequencies at Γ are without the shift of the longitudinal modes.", "The zone's boundary is listed only where a wave doubles the cell.", "The dispersion's lines are in the reciprocal axes of the conventional cell, and run from Γ up to the wave that doubles the primitive cell. A point with * is interpolated, which is least sure for the lowest branches, and can make a real mode imaginary. At ζ = 0 the longitudinal modes have their shift for that direction.", "A negative frequency is an imaginary one.", "The remaining notes are on the crystal's structure and ground state.", "r²SCAN binds monovalent Cu in oxides too weakly against divalent Cu and the metal, by about 0.1 eV for each Cu atom in our test against measurement. So it makes Cu₂O unstable against CuO and Cu, though the real one is stable.", "r²SCAN+U can choose the wrong magnetic order, or give one to a crystal that really has none."], "caution": "Some of these results are doubtful; see the notes after them.", "values": {"has_imaginary_modes": true, "most_imaginary_frequency_cm-1": -63, "most_imaginary_at": "M", "highest_frequency_cm-1": 674, "optical_frequencies_at_gamma_cm-1": [82, 82, 115, 129, 129, 145, 155, 155, 161, 188, 262, 262, 314, 317, 317, 350, 350, 359, 477, 549, 549, 606, 606, 626], "highest_longitudinal_frequency_at_gamma_cm-1": 659, "frequencies_at_zone_boundary_cm-1": {"M": [-63, 72, 111, 111, 116, 120, 120, 153, 206, 206, 213, 220, 245, 245, 307, 307, 337, 337, 351, 365, 365, 436, 457, 540, 562, 624, 673], "A": [-60, 81, 100, 100, 109, 120, 120, 153, 188, 188, 212, 219, 265, 265, 308, 308, 336, 336, 351, 363, 363, 441, 457, 536, 566, 620, 674], "Z": [51, 51, 56, 56, 71, 111, 133, 133, 146, 154, 154, 167, 219, 263, 263, 318, 318, 350, 350, 358, 421, 482, 549, 549, 606, 606, 663], "R": [52, 83, 95, 106, 109, 129, 152, 166, 180, 192, 194, 269, 276, 279, 291, 311, 334, 378, 385, 388, 418, 477, 516, 536, 559, 590, 630], "X": [77, 83, 92, 95, 96, 135, 158, 184, 184, 191, 198, 255, 272, 284, 291, 311, 333, 371, 376, 389, 421, 483, 515, 528, 571, 590, 624]}, "dispersion_cm-1": {"(ζ, 0, 0)": {"ζ = 0": [0, 0, 0, 82, 82, 115, 129, 132, 145, 155, 161, 172, 188, 262, 266, 314, 317, 350, 351, 359, 417, 477, 549, 561, 606, 626, 652], "ζ = 1/4*": [53, 74, 86, 86, 103, 114, 147, 155, 170, 173, 184, 211, 221, 277, 283, 308, 322, 359, 360, 371, 441, 460, 536, 548, 595, 611, 628], "ζ = 1/2": [77, 83, 92, 95, 96, 135, 158, 184, 184, 191, 198, 255, 272, 284, 291, 311, 333, 371, 376, 389, 421, 483, 515, 528, 571, 590, 624]}, "(ζ, ζ, 0)": {"ζ = 0": [0, 0, 0, 82, 82, 115, 129, 132, 145, 155, 161, 172, 188, 262, 266, 314, 317, 350, 351, 359, 417, 477, 549, 561, 606, 626, 652], "ζ = 1/4*": [67, 78, 90, 103, 105, 127, 144, 173, 177, 189, 200, 232, 246, 268, 280, 290, 315, 317, 364, 403, 426, 461, 498, 511, 567, 636, 654], "ζ = 1/2": [-63, 72, 111, 111, 116, 120, 120, 153, 206, 206, 213, 220, 245, 245, 307, 307, 337, 337, 351, 365, 365, 436, 457, 540, 562, 624, 673]}, "(0, 0, ζ)": {"ζ = 0": [0, 0, 0, 82, 82, 128, 129, 129, 155, 155, 158, 161, 216, 262, 262, 317, 317, 351, 351, 359, 416, 481, 549, 549, 606, 606, 659], "ζ = 1/4*": [28, 28, 44, 73, 73, 123, 132, 132, 151, 155, 155, 164, 218, 263, 263, 317, 317, 350, 350, 358, 419, 481, 549, 549, 606, 606, 661], "ζ = 1/2": [51, 51, 56, 56, 71, 111, 133, 133, 146, 154, 154, 167, 219, 263, 263, 318, 318, 350, 350, 358, 421, 482, 549, 549, 606, 606, 663]}}, "density_of_states": {"bin_width_cm-1": 40, "percent_of_modes": [0, 5, 14, 8, 11, 6, 8, 8, 5, 8, 4, 3, 4, 3, 4, 4, 3], "percent_imaginary": 0.1}, "mean_frequency_cm-1": null, "zero_point_energy_meV_per_atom": null, "vibrational_entropy_J_per_K_mol_atoms": null, "isochoric_heat_capacity_J_per_K_mol_atoms": null}, "structure": {"cell": {"a": 3.834, "c": 7.784}, "sites": [["Ba", "1a", 0, 0, 0], ["Lu", "1a", 0, 0, 0.4647], ["Cu", "1b", 0.5, 0.5, 0.26], ["Fe", "1b", 0.5, 0.5, 0.7043], ["O", "1b", 0.5, 0.5, 0.9424], ["O", "2c", 0.5, 0, 0.2809], ["O", "2c", 0.5, 0, 0.6346]], "relaxed_in": "r²SCAN+U (U = 2.5 eV on Fe)", "starting_structure": "a calculated one from the Materials Project"}, "ground_state": {"method": "r²SCAN+U", "program": "our DFT code", "energy_above_hull_meV_per_atom": 2, "magnetic_order": "antiferromagnetic"}, "notes_on_the_results": {"notes": ["There are imaginary modes at 2 of the 7 wavevectors that were calculated. The lowest calculated mode is 63i cm⁻¹ at M. It has 100% of its kinetic energy on O, and moves the atoms mostly perpendicular to c. O moves furthest. So the crystal would distort at 0 K, unless zero-point motion prevents it. Heat can make such a structure stable, which harmonic phonons can't show.", "The sums over the modes don't count as values, since they need every mode to be real. With every imaginary mode taken as a real one of the same size, the sums over the zone give a mean frequency of 293 cm⁻¹, a zero-point energy of 54.6 meV per atom, and at 298 K an entropy of 23.8 and a heat capacity of 20.6 J/(K·mol of atoms).", "The forces are those of its calculated antiferromagnetic order at 0 K.", "The remaining notes are on the crystal's structure and ground state.", "The crystal has moments on Cu, which has no U, and in our tests on such compounds the gap in r²SCAN+U was typically a third of HSE06's."]}, "run_times": {"this_property": ["Our DFT code, r²SCAN+U single point, 66 runs (spin-polarised): from 29 s (18 atoms, 256 k-points) to 7.0 min (36 atoms, 128 k-points) on 16 vCPUs, summing to 2.7 h.", "Our DFT code, PBEsol+U single point, 6 runs (18 atoms, spin-polarised): from 11 s (32 k-points, light settings) to 48 s (256 k-points) on 4 vCPUs (AMD EPYC), summing to 2.4 min.", "Our DFT code, PBEsol+U search for the lowest filling of the orbitals, 2 runs (18 atoms, 16 k-points, spin-polarised, light settings): 13 to 50 s each on 4 vCPUs (AMD EPYC).", "Our DFT code, PBEsol+U relaxation (18 atoms, 100 k-points, spin-polarised, 7 steps): 17 s on 16 vCPUs (AMD EPYC).", "Our DFT code, PBEsol+U single point with band energies (18 atoms, 200 k-points, bands at 62 k-points, spin-polarised): 22 s on 16 vCPUs (AMD EPYC).", "Our DFT code, PBEsol+U single point with band energies (18 atoms, 200 k-points, bands at 13 k-points, spin-polarised): 37 s on 4 vCPUs (AMD EPYC).", "Our DFT code, PBEsol+U DFPT permittivity and Born charges with their ground state (18 atoms, 100 k-points, further k-points of its own for the field's response, spin-polarised): 41 s on 16 vCPUs (AMD EPYC).", "phonopy, phonon spectrum and thermal properties from given force constants (9 atoms): 3 s on 4 vCPUs (AMD EPYC).", "phonopy, phonon density of states from given force constants (9 atoms): 2 s on 4 vCPUs (AMD EPYC).", "phonopy, phonon dispersion from given force constants (9 atoms): 1 s on 4 vCPUs (AMD EPYC).", "Together these used 44 vCPU-hours."]}}